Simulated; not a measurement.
{"formula": "Co4Ni", "space_group": "Immm", "property": "magnetocrystalline anisotropy and orbital moments", "method": {"name": "r²SCAN with spin–orbit coupling, in the projected form, by second variation, summed by tetrahedra", "program": "dft", "known_error": "On 20 ferromagnetic metals in our tests, given their measured structures and orders, it had the measured easy direction for 16 and the anisotropy constant within a factor of two for 10, but another order can reverse its sign. r²SCAN has no unique form for spins that can tilt. On 60 random magnets with small cells, in the DFT code but with smearing, older PAW data and coarser k-meshes, the spin–orbit part in its multicollinear form, which we trust less, differed from the projected form's by a median of 21%, and had the other sign for 6. In the projected form, second variation came within 10% of self-consistent runs for 56 of the 58 of those that had both."}, "notes": ["The anisotropy is for 0 K, and includes the dipolar energy. We haven't tested the orbital moments against measurements.", "An element's sites are numbered as they come in the structure.", "The remaining notes are on the crystal's structure and ground state.", "r²SCAN puts the magnetic metals Cr, Fe and Co too low in energy beside many of their compounds, so one that has been made can seem unstable, most of all where that element is among its competing phases.", "r²SCAN can give a metal moments that are too large, or that the real one lacks, and can choose the wrong order."], "caution": "Some of these results are doubtful; see the notes after them.", "values": {"anisotropy_constant_MJ_per_m3": 0.018, "anisotropy_energy_meV_per_magnetic_atom": 0.0012, "easy_axis": "b", "hard_axis": "a", "direction_is_clear_of_the_k_point_error": false, "spin_magnetisation_T": 1.78, "orbital_moments_μB": {"spins along b": {"Co1": 0.074, "Co2": 0.079, "Ni": 0.046}, "spins along c": {"Co1": 0.077, "Co2": 0.08, "Ni": 0.046}}}, "measured": ["Measured on Co0.8Ni0.2 (alloy, hcp, P63/mmc): magnetic anisotropy constant 0.17 MJ/m³ (single crystal, K1 (Ku1), minor fcc phase present, torque magnetometry).", "Measured on Ni0.2Co0.8 (alloy, hcp, P63/mmc): saturation magnetisation 1.635 T."], "structure": {"cell": {"a": 2.469, "b": 3.503, "c": 12.396}, "sites": [["Co", "4i", 0, 0, 0.1997], ["Co", "4i", 0, 0, 0.3988], ["Ni", "2a", 0, 0, 0]], "relaxed_in": "r²SCAN", "starting_structure": "a calculated one from the Alexandria database"}, "ground_state": {"method": "r²SCAN", "program": "dft", "energy_above_hull_meV_per_atom": 28, "magnetic_order": "ferromagnetic"}, "notes_on_the_results": {"notes": ["Spin–orbit coupling is added to the collinear state by second variation. In r²SCAN the spin moments within atomic spheres are Co1 1.95, Co2 2.01, Ni 0.79 μB. The magnetic atoms are taken to be those of Co1, Co2 and Ni.", "The easiest direction comes out as b. Spins along c cost 0.0012 meV per magnetic atom more, and along a, the hardest, 0.0093. The barrier between the first two is K = 0.018 MJ/m³, to within about 0.043 from the k-points and how they are summed. K is too near its error, so which direction is easier isn't settled.", "In meV per magnetic atom, the energy along c less that along b is made of +0.0004 from spin–orbit coupling in second variation with smearing, −0.0005 from removing the smearing and +0.0013 from the dipolar fields between the atoms (without a sample's shape). Half the change in each element's spin–orbit energy is Co −0.0237, Ni +0.0243. That splits what two elements cause together equally between them, and would add up to the first part if second order were exact. The shares leave out what removing the smearing adds, so they are at best a rough guide to which element causes the anisotropy.", "Orbital moments are means over a site's atoms, projected on orthogonalised (Löwdin) atomic orbitals, in second variation, and positive where parallel to the atom's spin.", "The anisotropy field 2|K|/M would be 0.0250 T and the hardness 0.08, but no field, magnetic hardness or energy product is given as a value, since K's sign isn't settled.", "The elements' parts nearly cancel, so second variation may be far off a self-consistent result.", "The dipolar part is summed over the spin density of the run without spin–orbit coupling. It leaves out each atom's field on itself, taking an atom to be all the points that lie nearest to it.", "In its projected form, r²SCAN sees the spin density only along the direction that is being tested, so a tilt of the spins away from that direction has no exchange field.", "The finest k-mesh has 5,400 points. The directions' energies are summed on it by tetrahedra, which have no smearing but converge more slowly with the k-mesh. The density, the spin and orbital moments and the elements' shares have a Gaussian smearing of 0.1 eV. The PAW data and the cutoff, of 561 eV, are the defaults of the DFT code."]}, "run_times": {"this_property": ["r²SCAN single point (5 atoms, 675 k-points, spin-polarised): 23 s on 4 vCPUs (Intel Xeon).", "NumPy and SciPy, dipolar sum over the spin density: 3 s on 4 vCPUs (Intel Xeon).", "r²SCAN single point with force-theorem magnetic anisotropy, continued from the converged state (5 atoms, 675 k-points, 5,400-point k-mesh for the non-self-consistent bands, spin-polarised): 2.9 min on 4 vCPUs (Intel Xeon).", "Together these used 13 vCPU-minutes."]}}